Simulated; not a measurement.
{"step": "CH2C(O)CCHCHC* → CHC(O)CCHCHC* + H*", "face": "Pt(111)", "about": "Part of a network of reactions for the thermal atomic layer deposition of Pt on itself. The slab was cut from the crystal at rev-vdW-DF2's lattice (a = 3.954 Å), and is 6.8 Å thick, with its lowest 50% of atoms held. In rev-vdW-DF2's tests of this slab with Cl, CO and an adatom, a finer k-mesh than the energies' moved an energy of adsorption by up to 0.02 eV (1.5%), a wider cell (where the site was the same) by 0.03 eV (1.7%), and more held layers by 0.04 eV (2.7%), where the percentages are of those energies' mean size.", "method": "Plane-wave PAW DFT in our DFT code. rev-vdW-DF2 made the structures and vibrations, from starts that learned potentials proposed, and r²SCAN+rVV10, optB88-vdW and RPBE are single points on those structures. optB88-vdW is close kin to rev-vdW-DF2, so their agreement shows little, and RPBE has no dispersion, so it binds large fragments too weakly. A star marks what is adsorbed. Each fragment is alone in its cell on a clean face, where a film that grows is crowded and rough. Energies are electronic, with no zero-point energy unless they say so. The slab is Pt76, with its lowest 38 atoms held, in a cell of 1.29 nm² by 25 Å, with a dipole correction. Its k-mesh is 2×2 shifted for structures and 3×3 shifted for energies, which are extrapolated from a Gaussian smearing of 0.2 eV. Each energy had a search for lower electronic states. rev-vdW-DF2's also tested for a magnet, and the other methods have spin only where it found one. Wavenumbers are with the slab held still, so by the reduced mass the stretch of a bond to one of its atoms is too low, by up to about half where that atom is much the lighter. Reactants and products are each at their lowest found, and apart, from runs that aren't among those timed here. Atoms count as bonded within 1.22 times the sum of their covalent radii plus 0.1 Å, and hollows of different stacking aren't told apart.", "search": "The learned potential PET-MAD began 18 scans and 40 guesses with the bonds half made, and refined the lowest, which it also tried at 24 other places. Another learned potential climbed from 32 copies of the lowest tops. DFT tried 2 of the lowest paths, and a lower one may exist. Moves between sites and conformers are taken to be faster than the step. One calculator jumped between all these structures, which is the likely cause of any warning on its trajectory's energy.", "known_errors": ["Against 15 barriers of small molecules on Ru, Rh, Ir and NiAl, derived from measurements (three are those of functionals that match molecular beams, one of them RPBE), the mean absolute error was 0.41 eV (46% of the mean size) in rev-vdW-DF2, 0.50 (55%) in r²SCAN+rVV10, 0.35 (39%) in optB88-vdW and 0.16 (18%) in RPBE. On average rev-vdW-DF2 put the 7 from the gas 0.56 eV (77%) too low, the 5 splittings on the surface 0.29 eV (31%) too low and the 3 recombinations 0.28 eV (22%) too high. In rev-vdW-DF2, 29 differences between them of over 0.2 eV (0.87 on average) were 58% off, and 86% had the right sign. So rev-vdW-DF2 missed our pass mark (0.2 eV and 25%, with differences under 50% off and 85% right in sign). RPBE met it. Trends between faces are barely tested. No measured case had a halogen, a precursor or a large ligand, or was on Mo or a silicide.", "A random 162 steps were searched again on PET-MAD alone, about three times as hard and from another seed. In rev-vdW-DF2 its top was over 0.1 eV lower (about 14% of a typical barrier) in 24, and that much higher in 11. Only 10 of the lower ones were converged saddles that lead to the products, and those were at most 0.5 eV lower.", "As a test of the program alone, VASP made r²SCAN+rVV10 single points on the same structures for 1099 steps of smaller fragments without spin. Its barriers differed from our DFT code's by a mean 0.004 eV (0.6% of their mean size), and by at most 0.03."], "outcome": "The top is a saddle that was converged on DFT's forces, with a negative curvature along its mode. DFT relaxations from its two sides gave the structures before and after it. Those could stop at 0.05 eV/Å, so either may be a shelf and no true minimum.", "top_above_the_reactants_eV": {"rev-vdW-DF2": 0.66, "r²SCAN+rVV10": 0.72, "optB88-vdW": 0.67, "RPBE": 0.62, "range": "0.10 eV, 15% of their mean size (0.06 eV without RPBE)"}, "reaction_energy_eV": {"rev-vdW-DF2": -0.06, "r²SCAN+rVV10": -0.05, "optB88-vdW": -0.04, "RPBE": -0.1, "range": "0.06 eV, of values near zero (0.02 eV without RPBE)", "signs": "agree"}, "rates": {"about": "By transition-state theory, at kT/h over the highest in free energy of the top and the two sides, with no tunnelling, diffusion or count of equivalent paths. Where two fragments meet, a constant is per site, and is to be multiplied by both coverages. The adsorbate's atoms vibrate harmonically on a rigid slab, with imaginary modes and those under 50 cm⁻¹ raised to that, which understates the entropy of what is loosely bound.", "°C": [200, 300, 400], "forward": {"rev-vdW-DF2_zero_point_change_to_the_top_eV": -0.14, "rev-vdW-DF2_prefactor_over_the_top_at_300_°C_per_s": "7.3e+12", "log10_rate_constant_per_s": {"rev-vdW-DF2": [7.3, 8.3, 9.0], "r²SCAN+rVV10": [6.6, 7.8, 8.6], "optB88-vdW": [7.2, 8.2, 9.0], "RPBE": [7.7, 8.7, 9.4], "range": [1.1, 0.9, 0.8], "range_without_RPBE": [0.7, 0.5, 0.4]}}, "backward": {"rev-vdW-DF2_zero_point_change_to_the_top_eV": 0.02, "rev-vdW-DF2_prefactor_over_the_top_at_300_°C_per_s": "1.1e+13", "log10_rate_constant_per_s": {"rev-vdW-DF2": [5.2, 6.6, 7.6], "r²SCAN+rVV10": [4.5, 6.1, 7.1], "optB88-vdW": [5.2, 6.6, 7.6], "RPBE": [5.2, 6.6, 7.6], "range": [0.7, 0.5, 0.5], "range_without_RPBE": [0.7, 0.5, 0.5]}}}, "in_rev-vdW-DF2": {"apart": {"CH2C(O)CCHCHC*": "C to 3 Pt; C to 1 Pt (×3); C to 2 Pt", "CHC(O)CCHCHC*": "C to 3 Pt; C to 1 Pt (×2); C to 2 Pt", "H*": "H to 3 Pt"}, "along_the_path": {"before": {"eV_against_the_top_on_the_structures_mesh": -0.61, "parting_C8–H10_Å": 1.1, "bonded": "C to 3 Pt; C to 1 Pt (×3)"}, "top": {"eV_against_the_top_on_the_structures_mesh": 0.0, "parting_C8–H10_Å": 1.52, "bonded": "C to 3 Pt; C to 1 Pt (×2); C to 2 Pt; H to 1 Pt"}, "after": {"eV_against_the_top_on_the_structures_mesh": -0.61, "parting_C8–H10_Å": 2.99, "bonded": "C to 3 Pt; C to 1 Pt (×2); C to 2 Pt; H to 2 Pt"}}, "at_the_top": {"bonds_to_the_slab_Å": {"C1–Pt(s)": [1.96, 1.98, 2.09], "C2–Pt(s)": [2.28], "C6–Pt(s)": [1.98], "C8–Pt(s)": [2.08, 2.2], "H10–Pt(s)": [1.63]}, "own_bonds_Å": {"C1–C2": 1.43, "C2–C4": 1.45, "C4–C6": 1.37, "C6–C7": 1.49, "C7–C8": 1.51, "C7–O11": 1.22}, "bader_charge_e": -0.27, "bader_charges_e": {"C1": -0.23, "C2": -0.03, "C4": 0.01, "C6": -0.11, "C7": 0.98, "C8": -0.18, "O11": -1.04}, "work_function_eV": {"clean": 5.95, "with_it": 5.73}, "d_band_centre_of_the_bonded_atoms_when_clean_eV": -2.18, "largest_move_of_a_slab_atom_Å": 0.21, "wavenumbers_cm-1": "748i 63 154 171 261 296 336 344 370 398 433 437 518 580 651 693 707 818 891 913 996 1011 1108 1161 1184 1239 1334 1475 1630 1929 2997 3035 3047", "structure_Å": "C1 0.00 0.00 1.14; C2 -0.52 0.83 2.18; H3 -1.33 0.41 2.78; C4 0.14 2.01 2.72; H5 -0.07 2.25 3.77; C6 0.91 2.89 2.01; C7 1.40 4.14 2.65; C8 2.07 5.17 1.77; H9 2.37 6.04 2.36; H10 3.47 4.56 1.80; O11 1.26 4.38 3.84; Pt(s) -0.69 -1.58 0.15; Pt(s) -1.18 1.35 0.06; Pt(s) 1.65 0.09 0.09; Pt(s) 1.18 2.83 0.04; Pt(s) 0.91 5.72 0.14; Pt(s) 3.48 4.59 0.17"}}, "run_times": ["a search for a fragment's poses with the learned potential PET-MAD (87 atoms): 625 s on 16 vCPUs (Intel Xeon).", "a search for a step's saddles with the learned potential PET-MAD (87 atoms): 633 s on 16 vCPUs (AMD EPYC).", "rev-vdW-DF2 search for a saddle and its ends in our DFT code, with the learned potential PET-MAD choosing the steps (87 atoms): 2,597 s on 16 vCPUs (Intel Xeon).", "rev-vdW-DF2 relaxation of a slab in our DFT code (76 atoms): 85 s on 16 vCPUs (Intel Xeon).", "rev-vdW-DF2 single point on a slab in our DFT code, with a search for lower electronic states, 3 runs (76 to 87 atoms): 26 to 1,527 s each on 16 vCPUs (AMD EPYC, Intel Xeon).", "r²SCAN+rVV10 single point on a slab in our DFT code, with a search for lower electronic states, 2 runs (76 to 87 atoms): 201 to 340 s each on 16 vCPUs (AMD EPYC, Intel Xeon).", "optB88-vdW single point on a slab in our DFT code, with a search for lower electronic states, 2 runs (76 to 87 atoms): 106 to 161 s each on 16 vCPUs (AMD EPYC, Intel Xeon).", "RPBE single point on a slab in our DFT code, with a search for lower electronic states, 2 runs (76 to 87 atoms): 64 to 88 s each on 16 vCPUs (AMD EPYC, Intel Xeon).", "searches for saddles and their ends with a learned potential, and not DFT (87 atoms): 28 s on one shared H100.", "rev-vdW-DF2 force constants of an adsorbate by finite differences in our DFT code, 2 runs (87 atoms): 1,275 to 1,516 s each on 16 vCPUs (Intel Xeon)."]}